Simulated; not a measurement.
{"series": "surface segregation, as the dopant changes (crystal: Si; face: (001)-2×1; cover: none; strain: strained by −3.0% in its plane)", "what_changes": "the dopant", "about": "These values are gathered from the members' own records, and the series may have further members that aren't given here. A pair of members is compared in the methods that have both. The methods disagree on it if two put it in opposite orders, each by more than any stated margin, and it's otherwise too close to tell if one is within that margin. Signs are counted likewise. A percentage is null where the mean size is within the margin. Agreement between methods doesn't show that they're right.", "quantities": [{"quantity": "the segregation energy from a deep layer to the lowest site in the outermost layer of the atoms that it replaces, with any cover left in place, in eV", "methods_and_checks": ["Plane-wave PAW DFT on slabs in the DFT code, with no zero-point terms. The structures were relaxed with r²SCAN+rVV10, and any other method is a single point on those. This sort of step missed our check against measurements. Against 6 measured segregation enthalpies on Si(001) and Ge(001), r²SCAN+rVV10 was off by 0.29 eV on average (53% of their mean size), and too low in 4. On the same structures the error was 0.30 eV (53%) in HSE06-D3(BJ), 0.26 eV (47%) in rev-vdW-DF2, 0.28 eV (51%) in RPBE. Of 9 differences over 0.3 eV between those cases, r²SCAN+rVV10 had the right sign in 8, and was off by 0.39 eV (72%) on average. The references are all one laboratory's, from growth that may not have reached equilibrium, and no compound was checked. RPBE has no dispersion term, so can put a state that dispersion binds, as it does a large adsorbed molecule, far too high. The methods' agreement is therefore also counted without it. "], "members": [{"member": "Al", "note": "Its own record lists a doubt. The program warned of one of its states in HSE06-D3(BJ).", "r²SCAN+rVV10": -1.15, "HSE06-D3(BJ)": -1.33, "rev-vdW-DF2": -0.89, "RPBE": -0.82}, {"member": "Bi", "note": "Its own record lists a doubt. On a finer k-mesh, r²SCAN+rVV10 gives -2.46 eV. The program warned of one of its states in HSE06-D3(BJ).", "r²SCAN+rVV10": -2.51, "HSE06-D3(BJ)": -2.38, "rev-vdW-DF2": -2.33, "RPBE": -2.41}, {"member": "Ga", "note": "Its own record lists a doubt. The program warned of one of its states in HSE06-D3(BJ).", "r²SCAN+rVV10": -1.02, "HSE06-D3(BJ)": -1.24, "rev-vdW-DF2": -0.83, "RPBE": -0.81}, {"member": "Ge", "r²SCAN+rVV10": -0.37, "HSE06-D3(BJ)": -0.37, "rev-vdW-DF2": -0.45, "RPBE": -0.47}, {"member": "In", "note": "Its own record lists a doubt. The program warned of one of its states in HSE06-D3(BJ).", "r²SCAN+rVV10": -1.69, "HSE06-D3(BJ)": -1.75, "rev-vdW-DF2": -1.66, "RPBE": -1.72}, {"member": "N", "note": "Its own record lists a doubt.", "r²SCAN+rVV10": -2.2, "HSE06-D3(BJ)": -2.12, "rev-vdW-DF2": -1.94, "RPBE": -1.91}, {"member": "Pb", "r²SCAN+rVV10": -1.96, "HSE06-D3(BJ)": -1.87, "rev-vdW-DF2": -2.04, "RPBE": -2.12}, {"member": "S", "note": "Its own record lists a doubt. On a finer k-mesh, r²SCAN+rVV10 gives -3.16 eV. The program warned of one of its states in HSE06-D3(BJ).", "r²SCAN+rVV10": -3.19, "HSE06-D3(BJ)": -3.49, "rev-vdW-DF2": -2.89, "RPBE": -2.92}, {"member": "Sb", "note": "Its own record lists a doubt. On a finer k-mesh, r²SCAN+rVV10 gives -1.83 eV. The program warned of one of its states in HSE06-D3(BJ).", "r²SCAN+rVV10": -1.88, "HSE06-D3(BJ)": -1.77, "rev-vdW-DF2": -1.72, "RPBE": -1.77}, {"member": "Sn", "r²SCAN+rVV10": -1.16, "HSE06-D3(BJ)": -1.1, "rev-vdW-DF2": -1.25, "RPBE": -1.28}, {"member": "Te", "note": "Its own record lists a doubt. The program warned of one of its states in HSE06-D3(BJ).", "r²SCAN+rVV10": -3.61, "HSE06-D3(BJ)": -3.75, "rev-vdW-DF2": -3.35, "RPBE": -3.39}], "agreement": {"margin": 0.03, "all methods but RPBE": {"on_each_member's_sign": {"agree": 11, "disagree": 0}, "on_each_pair's_order": {"agree": 51, "disagree": 3, "too_close_to_tell": 1}}, "all methods": {"on_each_member's_sign": {"agree": 11, "disagree": 0}, "on_each_pair's_order": {"agree": 50, "disagree": 3, "too_close_to_tell": 2}}, "HSE06-D3(BJ) against r²SCAN+rVV10": {"on_each_member's_sign": {"agree": 11, "disagree": 0}, "on_each_pair's_order": {"agree": 52, "disagree": 1, "too_close_to_tell": 2}, "mean_difference": -0.0391, "mean_absolute_difference_as_percent_of_the_mean_size": 6.6, "mean_absolute_difference_in_changes_between_members_as_percent_of_their_mean_size": 15.5}, "rev-vdW-DF2 against r²SCAN+rVV10": {"on_each_member's_sign": {"agree": 11, "disagree": 0}, "on_each_pair's_order": {"agree": 53, "disagree": 1, "too_close_to_tell": 1}, "mean_difference": 0.126, "mean_absolute_difference_as_percent_of_the_mean_size": 9.1, "mean_absolute_difference_in_changes_between_members_as_percent_of_their_mean_size": 15.4}, "RPBE against r²SCAN+rVV10": {"on_each_member's_sign": {"agree": 11, "disagree": 0}, "on_each_pair's_order": {"agree": 52, "disagree": 1, "too_close_to_tell": 2}, "mean_difference": 0.102, "mean_absolute_difference_as_percent_of_the_mean_size": 9.4, "mean_absolute_difference_in_changes_between_members_as_percent_of_their_mean_size": 18.6}}}, {"quantity": "the segregation energy from a deep layer to the lowest site in the second outermost layer of the atoms that it replaces, with any cover left in place, in eV", "methods_and_checks": ["Plane-wave PAW DFT on slabs in the DFT code, with no zero-point terms. The structures were relaxed with r²SCAN+rVV10, and any other method is a single point on those. This sort of step missed our check against measurements. Against 6 measured segregation enthalpies on Si(001) and Ge(001), r²SCAN+rVV10 was off by 0.29 eV on average (53% of their mean size), and too low in 4. On the same structures the error was 0.30 eV (53%) in HSE06-D3(BJ), 0.26 eV (47%) in rev-vdW-DF2, 0.28 eV (51%) in RPBE. Of 9 differences over 0.3 eV between those cases, r²SCAN+rVV10 had the right sign in 8, and was off by 0.39 eV (72%) on average. The references are all one laboratory's, from growth that may not have reached equilibrium, and no compound was checked. RPBE has no dispersion term, so can put a state that dispersion binds, as it does a large adsorbed molecule, far too high. The methods' agreement is therefore also counted without it. "], "members": [{"member": "Al", "note": "Its own record lists a doubt. The program warned of one of its states in HSE06-D3(BJ).", "r²SCAN+rVV10": -0.64, "HSE06-D3(BJ)": -0.76, "rev-vdW-DF2": -0.45, "RPBE": -0.41}, {"member": "Bi", "note": "Its own record lists a doubt. On a finer k-mesh, r²SCAN+rVV10 gives -0.72 eV. The program warned of one of its states in HSE06-D3(BJ).", "r²SCAN+rVV10": -0.78, "HSE06-D3(BJ)": -0.73, "rev-vdW-DF2": -0.73, "RPBE": -0.77}, {"member": "Ga", "note": "Its own record lists a doubt. The program warned of one of its states in HSE06-D3(BJ).", "r²SCAN+rVV10": -0.44, "HSE06-D3(BJ)": -0.6, "rev-vdW-DF2": -0.31, "RPBE": -0.29}, {"member": "Ge", "r²SCAN+rVV10": -0.01, "HSE06-D3(BJ)": -0.01, "rev-vdW-DF2": -0.04, "RPBE": -0.04}, {"member": "In", "note": "Its own record lists a doubt. The program warned of one of its states in HSE06-D3(BJ).", "r²SCAN+rVV10": -0.89, "HSE06-D3(BJ)": -0.96, "rev-vdW-DF2": -0.78, "RPBE": -0.76}, {"member": "N", "note": "Its own record lists a doubt.", "r²SCAN+rVV10": -0.94, "HSE06-D3(BJ)": -0.86, "rev-vdW-DF2": -0.92, "RPBE": -0.88}, {"member": "Pb", "r²SCAN+rVV10": -0.64, "HSE06-D3(BJ)": -0.44, "rev-vdW-DF2": -0.74, "RPBE": -0.78}, {"member": "S", "note": "Its own record lists a doubt. On a finer k-mesh, r²SCAN+rVV10 gives -1.31 eV. The program warned of one of its states in HSE06-D3(BJ).", "r²SCAN+rVV10": -1.33, "HSE06-D3(BJ)": -1.62, "rev-vdW-DF2": -1.07, "RPBE": -1.03}, {"member": "Sb", "note": "Its own record lists a doubt. On a finer k-mesh, r²SCAN+rVV10 gives -0.55 eV. The program warned of one of its states in HSE06-D3(BJ).", "r²SCAN+rVV10": -0.61, "HSE06-D3(BJ)": -0.61, "rev-vdW-DF2": -0.54, "RPBE": -0.56}, {"member": "Sn", "r²SCAN+rVV10": -0.35, "HSE06-D3(BJ)": -0.27, "rev-vdW-DF2": -0.4, "RPBE": -0.4}, {"member": "Te", "note": "Its own record lists a doubt. The program warned of one of its states in HSE06-D3(BJ).", "r²SCAN+rVV10": -1.49, "HSE06-D3(BJ)": -1.68, "rev-vdW-DF2": -1.22, "RPBE": -1.24}], "agreement": {"margin": 0.03, "all methods but RPBE": {"on_each_member's_sign": {"agree": 10, "disagree": 0, "too_close_to_tell": 1}, "on_each_pair's_order": {"agree": 46, "disagree": 6, "too_close_to_tell": 3}}, "all methods": {"on_each_member's_sign": {"agree": 10, "disagree": 0, "too_close_to_tell": 1}, "on_each_pair's_order": {"agree": 43, "disagree": 6, "too_close_to_tell": 6}}, "HSE06-D3(BJ) against r²SCAN+rVV10": {"on_each_member's_sign": {"agree": 10, "disagree": 0, "too_close_to_tell": 1}, "on_each_pair's_order": {"agree": 48, "disagree": 2, "too_close_to_tell": 5}, "mean_difference": -0.0382, "mean_absolute_difference_as_percent_of_the_mean_size": 15.3, "mean_absolute_difference_in_changes_between_members_as_percent_of_their_mean_size": 34.5}, "rev-vdW-DF2 against r²SCAN+rVV10": {"on_each_member's_sign": {"agree": 10, "disagree": 0, "too_close_to_tell": 1}, "on_each_pair's_order": {"agree": 50, "disagree": 1, "too_close_to_tell": 4}, "mean_difference": 0.0836, "mean_absolute_difference_as_percent_of_the_mean_size": 15.8, "mean_absolute_difference_in_changes_between_members_as_percent_of_their_mean_size": 29.8}, "RPBE against r²SCAN+rVV10": {"on_each_member's_sign": {"agree": 10, "disagree": 0, "too_close_to_tell": 1}, "on_each_pair's_order": {"agree": 47, "disagree": 1, "too_close_to_tell": 7}, "mean_difference": 0.0873, "mean_absolute_difference_as_percent_of_the_mean_size": 17.2, "mean_absolute_difference_in_changes_between_members_as_percent_of_their_mean_size": 33.6}}}]}